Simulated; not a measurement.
{"title": "A matched pair for the selective deposition of Mo: Mo(PhEt)₂, with no inhibitor, on Mo(110) and on ZrO₂", "precursor": "Mo(PhEt)₂ [bis(ethylbenzene)molybdenum]", "co-reactant": "H₂ [hydrogen]", "series": ["Selective deposition: each precursor, with no inhibitor, on two surfaces. The first is bare Mo(110), and the second is hydroxylated monoclinic ZrO₂(-111), with 4.5 bridging OH per nm²", "Selective deposition: Mo(PhEt)₂ [bis(ethylbenzene)molybdenum], with no inhibitor, on two surfaces. The first is bare Mo(110), and the second is each member in turn"], "method": "Plane-wave PAW DFT, on periodic slabs. Learned potentials quenched any glass and proposed the poses and paths, and r²SCAN+rVV10 refined the lowest, so it gives the structures, bond lengths and charges. The other functionals' energies are single points on those structures, with hybrids only where the slab has a gap. A lower pose or path may exist, and only a few sorts of first reaction were searched.", "known_errors": "Such calculations failed our test of whether they predict a measured selectivity. A kinetic rule, which we fixed beforehand, turned their energies into a call of growth on one surface, on the other, or with no selectivity. It was right for 22 of 50 published cases (44%), where always saying “no selectivity” is right for 25. Of the 25 selective cases it got 6 and had 3 backwards, and it called 9 of the other 25 selective. Where all the functionals agreed it was right for 19 of 38. On 24 further cases it got 11, as does that same guess. This tests the slabs, the energies and that rule together, and says nothing of any one energy's accuracy. The simpler comparisons of rates that are given here weren't tested themselves, and neither they nor the methods' agreement should be read as a forecast of whether or where a film grows. Each surface is one small, ideal patch, which is taken to stay as it is. A rate is that of the most reactive site that was found, however scarce, so a face with few such sites can seem as reactive as one with many. Steps, grain boundaries, dirt, later reactions, the precursor's decomposition in the gas and the growth of nuclei are left out, so a ratio of first steps' rates isn't a film's selectivity. This method's transition states missed our check against measurements: r²SCAN+rVV10 put 18 of 19, mostly of small molecules on silicon and metals, lower against the gas than experiments do, and was off by 0.38 eV on average (76% of their mean size, or 3.7 decades in a rate at 250 °C), and rev-vdW-DF2 by 0.30 eV (59%). A second check judged r²SCAN+rVV10's mean errors by pass marks that we fixed beforehand. Its measurements are mostly of small molecules, and its desorptions mostly of weakly bound ones, near 200 K. The 55 free-energy barriers to desorption from metals were 22% off, mostly too high, which passes, but is no better than guessing one value for all (rev-vdW-DF2 was 30% off, mostly too low, and misses). Without Au and Ag r²SCAN+rVV10's error is 32%, which would miss. The 31 on bare oxides and graphite were 18% off, which passes (rev-vdW-DF2 was 29% off, and misses). The 20 prefactors of desorption were 1.5 decades off, mostly too high, which only just passes, but is no better than guessing one value for all. The 16 free-energy barriers to a first reaction on metals were 26% off, mostly too low, which misses (rev-vdW-DF2 was 26% off, mostly too low, and misses). The 14 free-energy barriers to a layer's decomposition on metals were 51% off, mostly too high, which misses, and is no better than guessing one value for all (rev-vdW-DF2 was 50% off, and misses). The worst was four times too high, in a perfect layer that left its fragments no free site, and 3 more layers gave no value. The 10 chances that a precursor reacts at a collision were 4.2 decades off, too high in 8, which misses, and is no better than guessing one value for all (rev-vdW-DF2 was 4.0 decades off, too high in 8, and misses). About half of those references are our estimates from the dose that saturates a face, whereas the calculation is for its best site. The 12 chances that H₂ or CH₄ reacts at a collision with a metal were 1.6 decades off, too high in 12, which passes (rev-vdW-DF2 was 1.0 decades off, too high in 10, and passes). The 43 full layers' densities were 27% off, which misses. On metals the outcome was right for 42 of 43 molecules that react on heating, and 18 of 27 that leave whole, which misses. Another 5 of its slowest cases hadn't ended. No rate was checked for a precursor of Mo, Ru or Hf, on a native oxide, or for any precursor on a layer.", "definitions": "Energies are electronic ones, in eV, with no zero-point term. A binding energy, a top and a reaction energy count from the surface and the molecule apart, and are negative where they lie lower. A reaction's top is its highest saddle, or what stands in for one, and its products may lie higher still. Its barrier is that top above the whole molecule's bound state, as it's given. No barrier was searched between that state and the gas or a path's start, so the desorption barrier is taken as the binding's size. A reaction's values are those of the site where its path was followed, and its product may lie lower at another. A table of the fastest reaction's rates takes each method's own fastest at each temperature. A star marks what is bound to the surface, and ·H a molecule or ligand that has taken up a hydrogen.", "rates": {"about": "Rates are by transition-state theory, from each named method's energies on r²SCAN+rVV10's structures, with a value for each temperature. The spread is the range of the methods' logarithms. rev-vdW-DF2 and optB88-vdW are close kin, so their agreement shows little. Gases are ideal, with their translation, rigid rotation, symmetry number and spin. Calculated vibrations are r²SCAN+rVV10's harmonic ones, of the whole molecule and of the surface's light atoms that it engages. A small imaginary one counts as real, and any under 50 cm⁻¹ is raised to that. Estimated vibrations come from a rule of ours, which turns a gas's rigid motions into soft vibrations and is fitted to calculated ones, so their prefactors are only typical ones. On 919 calculated states, most of them outside that fit, it misses the free energy's thermal part by 12% on average (about 13-fold in a rate at 280 °C), and by far more with bulky ligands, so it's shifted to match a like calculated state where there is one. Where H₂ meets a precursor's fragment, the estimate for a top or an added product is instead the median of the like calculated ones, which misses those by 7% on average. Every site is taken to cover 0.2 nm², to match the calculated one, to ignore its neighbours and to trap each molecule that strikes it while it's empty. Desorption follows from that by detailed balance. “At once” marks a constant over kT/h, about 10¹³ s⁻¹, where this theory fails and no spread is given. A reaction's rate is how fast an unreacted site is converted for good, if that were its only reaction. A product can fall back until its by-product leaves, or until a further step uses it up, which is assumed to take a second. Only the time that a site spends unreacted is counted, unless a reaction's note says otherwise, so a rate can exceed that step's. An H atom that splits off an arriving molecule on a metal is assumed not to return. The rate includes the wait for a molecule, so it can't exceed the collisions, and methods that all reach that limit may still differ on the barrier. Tunnelling, other conformers and a weakly bound molecule's free gliding are left out, so the spread isn't the whole error. These are single steps on an ideal face, and not rates of growth.", "celsius": [150, 250, 350], "pressures_Pa": {"precursor": 10, "co-reactant": 100}}, "surfaces": {"Mo(110)": {"is": "bare Mo(110)", "work_function_eV": {"r²SCAN+rVV10": 4.74}}, "ZrO₂": {"is": "hydroxylated monoclinic ZrO₂(-111), with 4.5 bridging OH per nm²", "note": "Every OH bridges two Zr, whereas half of those on the like face of HfO₂ are terminal, so the two differ in their sites as well as their cation.", "slab's_band_edges_from_the_vacuum_eV": {"r²SCAN+rVV10": {"highest_filled": -6.52, "lowest_empty": -2.09}, "HSE06-D3(BJ)": {"highest_filled": -7.22, "lowest_empty": -1.67}}}}, "precursor_on_the_clean_surfaces": {"ZrO₂": {"cell": "1.33 nm², 126 atoms before the gas, 1×1 k-points and 540 eV", "whole_molecule": {"held_by": "no bond or hydrogen bond, going by distances", "shortest_distances_Å": {"its H to the face's Zr": 2.59}, "bader_charge_of_the_bound_molecule_e": 0.02, "binding_energy_eV": {"r²SCAN+rVV10": -1.19, "rev-vdW-DF2": -0.91, "optB88-vdW": -1.26, "HSE06-D3(BJ)": -1.43, "ωB97M-V": -1.32, "spread": "0.52 eV (44%)"}, "vibrations": "calculated", "desorption": {"log10_prefactor_per_second_at_250_C": 18.6, "log10_rate_constant_per_second": {"r²SCAN+rVV10": [5.7, 8.2, 9.8], "rev-vdW-DF2": [9.0, 10.9, 12.1], "optB88-vdW": [4.9, 7.6, 9.3], "HSE06-D3(BJ)": [2.9, 5.9, 7.9], "ωB97M-V": [4.1, 6.9, 8.8], "spread": [6.1, 5.0, 4.2]}}}, "fastest_reaction_by_r²SCAN+rVV10_at_250_C": {"equation": "Mo(PhEt)₂ → Mo(PhEt)* + PhEt", "doubts": ["Its top is the highest structure on the lowest way through all that DFT's search calculated, and may be no true saddle.", "Some of these results are doubtful; see the notes after them."], "sort": "loss of its PhEt to the gas", "lengths_at_its_top_Å": {"Mo–C, parting": 2.28, "Mo–O, forming": 4.1}, "reaction_energy_with_the_by_product_in_the_gas_eV": {"r²SCAN+rVV10": -0.26, "rev-vdW-DF2": -0.11, "optB88-vdW": -0.32, "HSE06-D3(BJ)": -0.5, "ωB97M-V": -0.08, "spread": "0.42 eV (162%)"}, "desorption_barrier_of_the_by_product_eV": {"r²SCAN+rVV10": 0.74, "rev-vdW-DF2": 0.62, "optB88-vdW": 0.86, "HSE06-D3(BJ)": 0.9, "ωB97M-V": 0.82, "spread": "0.28 eV (38%)"}, "vibrations": "calculated", "log10_prefactor_per_second_at_250_C": 13.2, "notes_on_the_results": {"doubts": ["An approximate top stands in for its transition state, so its rate is rough."]}}, "other_reactions": [{"equation": "O–H* + Mo(PhEt)₂ → O–Mo(PhEt)(PhEt·H)*", "r²SCAN+rVV10": {"reaction_energy_eV": -0.49}, "notes_on_the_results": {"doubts": ["At 250 °C its product mostly falls back."]}}]}}, "co_reactant_on_the_clean_surface": {"Mo(110)": {"cell": "1.12 nm², 64 atoms before the gas, 3×3 k-points and 510 eV", "whole_molecule": {"held_by": "2 bonds between its H and the face's Mo", "shortest_distances_Å": {"its H to the face's Mo": 1.88}, "its_most_stretched_bond": "H–H, by 17%", "bader_charge_of_the_bound_molecule_e": -0.17, "binding_energy_eV": {"r²SCAN+rVV10": -0.5, "rev-vdW-DF2": -0.4, "optB88-vdW": -0.35, "spread": "0.15 eV (30%)"}, "vibrations": "calculated", "desorption": {"log10_prefactor_per_second_at_250_C": 14.5, "log10_rate_constant_per_second": {"r²SCAN+rVV10": [9.2, 10.2, 10.9], "rev-vdW-DF2": [10.3, 11.1, 11.7], "optB88-vdW": [10.9, 11.6, 12.1], "spread": [1.7, 1.4, 1.2]}}}, "fastest_reaction_by_r²SCAN+rVV10_at_250_C": {"equation": "H₂ → H* + H*", "sort": "scission of its H–H bond", "lengths_at_its_top_Å": {"H–H, parting": 1.06}, "bader_charge_of_the_gas's_atoms_at_its_end_e": -0.98, "barrier_eV": {"r²SCAN+rVV10": 0.05, "rev-vdW-DF2": 0.07, "optB88-vdW": 0.08, "spread": "0.03 eV"}, "top_eV": {"r²SCAN+rVV10": -0.45, "rev-vdW-DF2": -0.34, "optB88-vdW": -0.27, "spread": "0.18 eV (40%)"}, "reaction_energy_eV": {"r²SCAN+rVV10": -1.62, "rev-vdW-DF2": -1.41, "optB88-vdW": -1.33, "spread": "0.29 eV (18%)"}, "vibrations": "calculated"}, "log10_rate_of_the_fastest_reaction_per_site_per_second": {"r²SCAN+rVV10": [6.3, 6.2, 6.2], "rev-vdW-DF2": [6.3, 6.2, 6.1], "optB88-vdW": [6.2, 6.2, 6.1], "spread": [0.1, 0.0, 0.1]}}}, "co_reactant_on_what_the_precursor_leaves_at_250_C": {"ZrO₂": {"the_fragment": "It's the product of Mo(PhEt)₂ → Mo(PhEt)* + PhEt. The fragment is taken as given. By r²SCAN+rVV10 at 250 °C and 10 Pa it forms at 10^-5.9 s⁻¹ for each site. That first reaction has doubts of its own. An atom that is called the face's may be the fragment's.", "cell": "1.33 nm², 145 atoms before the gas, 1×1 k-points and 540 eV", "whole_molecule": {"held_by": "no bond or hydrogen bond, going by distances", "shortest_distances_Å": {"its H to the face's Zr": 2.66}, "bader_charge_of_the_bound_molecule_e": -0.04, "binding_energy_eV": {"r²SCAN+rVV10": -0.26, "rev-vdW-DF2": -0.2, "optB88-vdW": -0.21, "HSE06-D3(BJ)": -0.28, "ωB97M-V": -0.27, "spread": "0.08 eV (31%)"}, "vibrations": "calculated", "desorption": {"log10_prefactor_per_second_at_250_C": 14.0, "log10_rate_constant_per_second": {"r²SCAN+rVV10": [12.0, 12.4, 12.7], "rev-vdW-DF2": [12.7, 13.0, "at once"], "optB88-vdW": [12.5, 12.8, 13.0], "HSE06-D3(BJ)": [11.7, 12.2, 12.5], "ωB97M-V": [11.9, 12.3, 12.6], "spread": [1.0, 0.8, null]}}}, "fastest_reaction_by_r²SCAN+rVV10_at_250_C": {"equation": "Mo(PhEt)* + H₂ → MoH(PhEt·H)*", "doubts": ["Some of these results are doubtful; see the notes after them."], "sort": "transfer of its hydrogen to the fragment's PhEt", "lengths_at_its_top_Å": {"H–H, parting": 2.84, "H–C, forming": 1.13, "Mo–H, forming": 1.85}, "bader_charge_of_the_gas's_atoms_at_its_end_e": -0.57, "barrier_eV": {"r²SCAN+rVV10": 0.13, "rev-vdW-DF2": 0.22, "optB88-vdW": 0.21, "HSE06-D3(BJ)": 0.15, "ωB97M-V": 0.11, "spread": "0.11 eV (85%)"}, "top_eV": {"r²SCAN+rVV10": -0.13, "rev-vdW-DF2": 0.03, "optB88-vdW": 0.0, "HSE06-D3(BJ)": -0.13, "ωB97M-V": -0.16, "spread": "0.19 eV (146%)"}, "reaction_energy_eV": {"rev-vdW-DF2": -0.47, "optB88-vdW": -0.51, "HSE06-D3(BJ)": -0.63, "ωB97M-V": -0.69}, "vibrations": "calculated", "log10_prefactor_per_second_at_250_C": 10.8, "notes_on_the_results": {"doubts": ["By r²SCAN+rVV10 at 250 °C its product mostly falls back, so its rate rests on the assumed further step, and would be higher if that is quicker.", "One of its bonds parts where no saddle was located, so its saddle is that of another stage."]}}, "other_reactions": [{"equation": "Mo(PhEt)* + H₂ → MoH(PhEt)* + H*, with that H on an atom that held the fragment", "doubts": ["Some of these results are doubtful; see the notes after them."], "r²SCAN+rVV10": {"top_eV": 1.2, "reaction_energy_eV": 0.62}, "notes_on_the_results": {"doubts": ["At 250 °C its product mostly falls back.", "One of its bonds parts where no saddle was located, so its saddle is that of another stage.", "Its path passes through a reacted state 1.5 eV below its product in r²SCAN+rVV10, in which the new bonds aren't yet those of the equation. The reaction may stop there, and that earlier step has no rate of its own here."]}}, {"equation": "Mo(PhEt)* + H₂ → Mo(H₂)* + PhEt, with the co-reactant's H–H bond parted", "doubts": ["Some of these results are doubtful; see the notes after them."], "r²SCAN+rVV10": {"top_eV": 0.4, "the_same_with_the_product_settled_to_a_lower_form_which_the_rates_do_not_use_eV": 1.57}, "notes_on_the_results": {"doubts": ["Its rate has the by-product leave before the product takes its settled form. If the two go together, the reaction may last more readily than its rate says, by up to 9.7 decades in r²SCAN+rVV10 at 250 °C."]}}]}}, "comparison": {"about": "These are calculated steps on ideal slabs, and no forecast of whether or where a film grows, even where the methods agree. A rule that we built on such steps called 22 of 50 published cases of selective deposition rightly (44%), where always saying “no selectivity” gets 25. What follows comes from the same states as the rates above. The precursor's uptake is how often an empty site gains it for at least a second. Where the bound molecule stays that long, every collision is assumed to count, less any that a calculated saddle before that state turns back. Otherwise it's the collisions times the chance of its likeliest reaction that leaves its central atom there. It has a range where a product can fall back or carry that atom off, or where the whole molecule, if it ignored its neighbours, would fill most sites but leaves within a second, as the further step that uses that state up takes a second or no time. Where r²SCAN+rVV10 has a by-product leave within that second, its calculated exit is the further step, and gives no range.", "log10_of_the_precursor's_uptake_on_Mo(110)_over_that_on_ZrO₂": {"r²SCAN+rVV10": ["8.2 to 11.1", "7.7 to 10.0", "7.3 to 9.3"], "rev-vdW-DF2": ["10.6 to 13.7", "9.6 to 12.1", "9.0 to 11.1"], "optB88-vdW": ["5.6 to 9.4", "5.6 to 8.9", "5.6 to 8.3"], "spread": [5.0, 4.0, 3.4]}, "at_250_C": "By r²SCAN+rVV10, on Mo(110) the precursor binds by 4.0 eV and stays, and is assumed to be taken up at every collision, which is an upper limit, as any barrier on its way in is left out. On Mo(110) its bound state already has a bond far longer than in the gas, and so is partly reacted. On ZrO₂ the precursor is taken up by reacting (Mo(PhEt)₂ → Mo(PhEt)* + PhEt), at very roughly 10^-6 s⁻¹, or at about 10^-4 s⁻¹ if the product of another path (O–H* + Mo(PhEt)₂ → O–Mo(PhEt)(PhEt·H)*), which can fall back, is used up at once. On ZrO₂ the top is approximate, so the rate is rough. On ZrO₂ that reaction may have an easier way than the one that is given, so the rate may be too low. Its calculated uptake is at least tenfold faster on Mo(110) by all 3 methods."}, "run_times": {"about": "Measured hours of all the calculations that this pair draws on, most of which other records share. A card is a GPU.", "programs": ["dft", "dft", "PET-MAD-S 1.6.0", "dft-python", "simple-dftd3 1.7"], "r²SCAN+rVV10": {"core_hours": 1571.45}, "rev-vdW-DF2": {"core_hours": 50.09}, "optB88-vdW": {"core_hours": 48.43}, "HSE06-D3(BJ)": {"core_hours": 91.66, "card_hours": 0.01}, "ωB97M-V": {"core_hours": 286.36, "card_hours": 0.02}, "searches, and other runs": {"core_hours": 350.81, "card_hours": 0.3}}}